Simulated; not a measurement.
{"step": "SiH3CH3* → CH3* + SiH3*", "face": "Mo₃Si(110)", "about": "Part of a network of reactions for the thermal atomic layer deposition of Mo3Si on itself. The slab was cut from the crystal at rev-vdW-DF2's lattice (a = 4.891 Å), and is 6.7 Å thick, with its lowest 44% of atoms held and Si outermost. In rev-vdW-DF2 it had the lowest surface energy of 15 endings of 5 low-index faces that aren't polar, each in its smallest cell, at chemical potentials midway between those of the film's equilibria with its two neighbouring solids. In rev-vdW-DF2's tests of this slab with Cl, CO and an adatom, a finer k-mesh than the energies' moved an energy of adsorption by up to 0.008 eV (0.5%), a wider cell (where the site was the same) by 0.005 eV (0.3%), and more held layers by 0.05 eV (3.1%), where the percentages are of those energies' mean size.", "method": "Plane-wave PAW DFT in our DFT code. rev-vdW-DF2 made the structures and vibrations, from starts that learned potentials proposed, and r²SCAN+rVV10, optB88-vdW and RPBE are single points on those structures. optB88-vdW is close kin to rev-vdW-DF2, so their agreement shows little, and RPBE has no dispersion, so it binds large fragments too weakly. A star marks what is adsorbed. Each fragment is alone in its cell on a clean face, where a film that grows is crowded and rough. Energies are electronic, with no zero-point energy unless they say so. The slab is Mo48Si24, with its lowest 32 atoms held, in a cell of 1.35 nm² by 22.5 Å, with a dipole correction. Its k-mesh is 2×2 shifted for structures and 3×3 shifted for energies, which are extrapolated from a Gaussian smearing of 0.2 eV. Each energy had a search for lower electronic states. rev-vdW-DF2's also tested for a magnet, and the other methods have spin only where it found one. Wavenumbers are with the slab held still, so by the reduced mass the stretch of a bond to one of its atoms is too low, by up to about half where that atom is much the lighter. Reactants and products are each at their lowest found, and apart, from runs that aren't among those timed here. For a metal complex that any cycle doses, a whole silane, H2, O2, O3 and N2O, that is only among the forms in which it lands from the gas. Free molecules and solids were relaxed in rev-vdW-DF2 too, in cells and meshes of their own, and each method has one cutoff for them and the slab. Atoms count as bonded within 1.22 times the sum of their covalent radii plus 0.1 Å, and hollows of different stacking aren't told apart.", "search": "The learned potential PET-MAD began 18 scans and 40 guesses with the bonds half made, and refined the lowest, which it also tried at 24 other places. Another learned potential climbed from 32 copies of the lowest tops. DFT tried 1 of the lowest paths, and a lower one may exist. Moves between sites and conformers are taken to be faster than the step. One calculator jumped between all these structures, which is the likely cause of any warning on its trajectory's energy.", "known_errors": ["Against 15 barriers of small molecules on Ru, Rh, Ir and NiAl, derived from measurements (three are those of functionals that match molecular beams, one of them RPBE), the mean absolute error was 0.41 eV (46% of the mean size) in rev-vdW-DF2, 0.50 (55%) in r²SCAN+rVV10, 0.35 (39%) in optB88-vdW and 0.16 (18%) in RPBE. On average rev-vdW-DF2 put the 7 from the gas 0.56 eV (77%) too low, the 5 splittings on the surface 0.29 eV (31%) too low and the 3 recombinations 0.28 eV (22%) too high. In rev-vdW-DF2, 29 differences between them of over 0.2 eV (0.87 on average) were 58% off, and 86% had the right sign. So rev-vdW-DF2 missed our pass mark (0.2 eV and 25%, with differences under 50% off and 85% right in sign). RPBE met it. Trends between faces are barely tested. No measured case had a halogen, a precursor or a large ligand, or was on Mo or a silicide.", "A random 162 steps were searched again on PET-MAD alone, about three times as hard and from another seed. In rev-vdW-DF2 its top was over 0.1 eV lower (about 14% of a typical barrier) in 24, and that much higher in 11. Only 10 of the lower ones were converged saddles that lead to the products, and those were at most 0.5 eV lower.", "As a test of the program alone, VASP made r²SCAN+rVV10 single points on the same structures for 1099 steps of smaller fragments without spin. Its barriers differed from our DFT code's by a mean 0.004 eV (0.6% of their mean size), and by at most 0.03."], "outcome": "The top is a saddle that was converged on DFT's forces, with a negative curvature along its mode. DFT relaxations from its two sides gave the structures before and after it. Those could stop at 0.05 eV/Å, so either may be a shelf and no true minimum.", "top_above_the_reactants_eV": {"rev-vdW-DF2": 0.89, "r²SCAN+rVV10": 0.88, "optB88-vdW": 0.96, "RPBE": 0.99, "range": "0.11 eV, 12% of their mean size (0.08 eV without RPBE)"}, "top_above_the_free_molecule_eV": {"rev-vdW-DF2": -0.54, "r²SCAN+rVV10": -0.66, "optB88-vdW": -0.34, "RPBE": 0.24, "range": "0.90 eV, 202% of their mean size (0.32 eV without RPBE)", "signs": "differ, but only by RPBE's"}, "reaction_energy_eV": {"rev-vdW-DF2": 0.18, "r²SCAN+rVV10": 0.16, "optB88-vdW": 0.22, "RPBE": 0.23, "range": "0.07 eV, 35% of their mean size (0.06 eV without RPBE)", "signs": "agree"}, "rates": {"about": "By transition-state theory, at kT/h over the highest in free energy of the top and the two sides, with no tunnelling, diffusion or count of equivalent paths. Where two fragments meet, a constant is per site, and is to be multiplied by both coverages. The adsorbate's atoms vibrate harmonically on a rigid slab, with imaginary modes and those under 50 cm⁻¹ raised to that, which understates the entropy of what is loosely bound.", "°C": [200, 300, 400], "forward": {"rev-vdW-DF2_zero_point_change_to_the_top_eV": -0.04, "rev-vdW-DF2_prefactor_over_the_top_at_300_°C_per_s": "1.7e+12", "log10_rate_constant_per_s": {"rev-vdW-DF2": [3.2, 4.8, 5.9], "r²SCAN+rVV10": [3.3, 4.9, 6.0], "optB88-vdW": [2.4, 4.2, 5.4], "RPBE": [2.2, 3.9, 5.2], "range": [1.1, 1.0, 0.8], "range_without_RPBE": [0.9, 0.7, 0.6]}}, "backward": {"rev-vdW-DF2_zero_point_change_to_the_top_eV": 0.01, "rev-vdW-DF2_prefactor_over_the_top_at_300_°C_per_s": "4.3e+11", "log10_rate_constant_per_s": {"rev-vdW-DF2": [4.0, 5.3, 6.2], "r²SCAN+rVV10": [3.9, 5.2, 6.1], "optB88-vdW": [3.7, 5.0, 6.0], "RPBE": [3.5, 4.9, 5.9], "range": [0.5, 0.4, 0.3], "range_without_RPBE": [0.3, 0.3, 0.2]}}, "from_the_gas": {"about": "Of an ideal gas that is trapped at every collision, and then either leaves or takes this step, on 15 sites a nm².", "collisions_per_site_and_s_at_10_Pa": [12000.0, 11000.0, 10000.0], "log10_chance_per_collision": {"rev-vdW-DF2": [0.0, -0.2, -0.5], "r²SCAN+rVV10": [0.0, 0.0, -0.1], "optB88-vdW": [-1.0, -1.5, -1.9], "RPBE": [-7.1, -6.6, -6.2], "range": [7.1, 6.6, 6.1], "range_without_RPBE": [1.0, 1.5, 1.8]}}}, "in_rev-vdW-DF2": {"apart": {"SiH3CH3*": "Si to 2 Mo and 2 Si; H to 1 Mo (×2)", "CH3*": "C to 1 Si", "SiH3*": "Si to 2 Mo and 2 Si; H to 1 Mo (×2)"}, "along_the_path": {"before": {"eV_against_the_top_on_the_structures_mesh": -0.87, "parting_C1–Si5_Å": 1.89, "bonded": "Si to 2 Mo and 2 Si; H to 1 Mo (×2)"}, "top": {"eV_against_the_top_on_the_structures_mesh": 0.0, "parting_C1–Si5_Å": 2.26, "bonded": "C to 1 Si; Si to 2 Mo and 2 Si; H to 1 Mo (×2)"}, "after": {"eV_against_the_top_on_the_structures_mesh": -0.58, "parting_C1–Si5_Å": 3.22, "bonded": "C to 1 Si; Si to 2 Mo and 2 Si; H to 1 Mo (×2)"}}, "at_the_top": {"bonds_to_the_slab_Å": {"C1–Si(s)": [2.16], "Si5–Si(s)": [2.47, 2.67], "Si5–Mo(s)": [2.51, 2.51], "H6–Mo(s)": [1.81], "H7–Mo(s)": [1.82]}, "own_bonds_Å": {"C1–H2": 1.1, "C1–H3": 1.1, "C1–H4": 1.1, "C1–Si5": 2.26, "Si5–H6": 1.73, "Si5–H7": 1.72, "Si5–H8": 1.49}, "bader_charge_e": -0.58, "bader_charges_e": {"C1": -0.69, "H2": 0.03, "H3": 0.04, "H4": 0.06, "Si5": 1.59, "H6": -0.5, "H7": -0.5, "H8": -0.61}, "work_function_eV": {"clean": 4.7, "with_it": 4.33}, "d_band_centre_of_the_bonded_atoms_when_clean_eV": -0.28, "largest_move_of_a_slab_atom_Å": 0.13, "wavenumbers_cm-1": "290i 132 159 169 209 333 368 565 582 611 665 709 716 1036 1084 1190 1372 1385 1532 1582 2158 2905 2958 3021", "structure_Å": "C1 0.00 0.00 2.23; H2 0.26 -0.92 2.77; H3 -0.57 0.70 2.86; H4 0.95 0.53 2.04; Si5 -2.01 -0.70 1.47; H6 -2.58 0.92 1.30; H7 -1.50 -2.34 1.36; H8 -2.53 -0.81 2.86; Si(s) -0.07 -0.11 0.07; Mo(s) -1.68 -2.27 -0.46; Mo(s) -2.51 0.76 -0.51; Si(s) -4.12 -1.43 0.00"}}, "run_times": ["a search for a fragment's poses with the learned potential PET-MAD (80 atoms): 609 s on 16 vCPUs (AMD EPYC).", "a search for a step's saddles with the learned potential PET-MAD (80 atoms): 945 s on 16 vCPUs (AMD EPYC).", "rev-vdW-DF2 search for a saddle and its ends in our DFT code, with the learned potential PET-MAD choosing the steps (80 atoms): 476 s on 16 vCPUs (AMD EPYC).", "rev-vdW-DF2 relaxation of a slab in our DFT code (72 atoms): 31 s on 16 vCPUs (AMD EPYC).", "rev-vdW-DF2 single point on a slab in our DFT code, with a search for lower electronic states, 3 runs (72 to 80 atoms): 19 to 369 s each on 16 vCPUs (AMD EPYC).", "r²SCAN+rVV10 single point on a slab in our DFT code, with a search for lower electronic states, 2 runs (72 to 80 atoms): 95 to 188 s each on 16 vCPUs (AMD EPYC).", "optB88-vdW single point on a slab in our DFT code, with a search for lower electronic states, 2 runs (72 to 80 atoms): 30 to 62 s each on 16 vCPUs (AMD EPYC).", "RPBE single point on a slab in our DFT code, with a search for lower electronic states, 2 runs (72 to 80 atoms): 39 to 59 s each on 16 vCPUs (AMD EPYC).", "searches for saddles and their ends with a learned potential, and not DFT (80 atoms): 29 s on one shared H100.", "rev-vdW-DF2 force constants of an adsorbate by finite differences in our DFT code, 2 runs (80 atoms): 465 to 468 s each on 16 vCPUs (AMD EPYC)."]}